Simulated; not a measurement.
{"formula": "MgHgSn2P4", "space_group": "I-4", "property": "point defect", "of": {"defect": "Li on Hg's site"}, "method": {"name": "HSE06 supercell at one k-point, with the atoms held where r²SCAN+rVV10 left them after a search in PBEsol, and corrected for its size", "program": "VASP 6.6.1, with our DFT code for the band gap and the permittivities, and pydefect 0.10.1 for the correction"}, "notes": ["Charges from +1 to −1 were calculated, in a supercell of 48 atoms whose images lie 10.9 Å apart. There, at one mean-value k-point, away from Γ, VASP relaxed nine defect structures with PBEsol, and then, with r²SCAN+rVV10, the best at each charge that the defect held. A relaxation stops, often at its first step in the second functional, once it is predicted to gain under 4 meV more in the first or 8 meV in the second, and that gain is counted. One that runs out of steps may have up to 50 meV left. The size correction (after Kumagai and Oba) uses a static permittivity of 13.6 to 13.9 by axis.", "Only the nearest neighbours are listed, so longer bonds may be left out.", "A shallow level's depth isn't the hybrid's own, since the model takes its mass and permittivity from the study in r²SCAN.", "The remaining notes are on the crystal's structure and ground state.", "Without spin–orbit coupling, a narrow gap in r²SCAN+rVV10 of a compound of Sb, Te, Hg or Tl can be too wide as well as too narrow."], "caution": "Some of these results are doubtful; see the notes after them.", "values": {"host_band_gap_eV": 1.35, "stable_charges": [0, -1], "transition_levels": [{"charges": "0/-1", "above_valence_band_eV": 0.03, "below_conduction_band_eV": 1.32, "kind": "shallow acceptor"}]}, "structure": {"cell": {"a": 5.889, "c": 11.505}, "sites": [["Mg", "2a", 0, 0, 0], ["Hg", "2c", 0, 0.5, 0.25], ["Sn", "2b", 0, 0, 0.5], ["Sn", "2d", 0, 0.5, 0.75], ["P", "8g", 0.2457, 0.2527, 0.6237]], "relaxed_in": "r²SCAN+rVV10", "starting_structure": "a calculated one from the Open Quantum Materials Database"}, "ground_state": {"method": "r²SCAN+rVV10", "program": "our DFT code", "energy_above_hull_meV_per_atom": 43, "magnetic_order": "none"}, "notes_on_the_results": {"notes": ["VASP then ran HSE06 on two of the defect's structures and on the perfect cell, with the atoms held. Those are the states that were stable in r²SCAN or might become so, and the hybrid hasn't tested any other charge. The valence-band top is the perfect cell's highest level, moved by r²SCAN's step from its k-point to the true top, and the gap of 1.3 eV is HSE06's by our DFT code. These values leave out spin–orbit coupling, which narrows the ground state's gap by 0.02 eV.", "As the Fermi level rises through the gap, the defect's charge goes from 0 to −1. (0/−1) is shallow: no deeper state of its hole was found, and a hydrogen-like model with a calculated band mass of 0.44 free-electron masses binds it by roughly 0.031 eV. No positive state was found to be stable in the gap.", "Counting from the valence-band top, the study from r²SCAN+rVV10's energies, in the same gap, has (0/−1) shallow, about 0.031 eV from the valence-band top by a hydrogen-like model.", "At a charge of −1, it has 4 P at 2.47 Å, where Hg had 4 P at 2.56 Å.", "In HSE06 some of the charge is in a band at a charge of 0, so that state is left out.", "These further numbers aren't settled. A state at a charge of 0 isn't counted, since some of the charge is in a band. If it is counted, then by HSE06's own states, at 0 and −1, (0/−1) lies 0.10 eV above the valence-band top. The energy of so spread a hole depends on the cell. At its one k-point, the perfect crystal's highest filled level lies 0.15 eV below the valence-band top, and the hole gains up to 0.11 eV by exchange with itself."], "on_the_method": {"known_error": "Only two deep acceptors' levels were checked, which were 0.06 and 0.13 eV deeper than measured."}}, "run_times": {"this_property": ["Our DFT code, r²SCAN single point, 2 runs (8 atoms): 6 s (4×4×4 k-mesh) and 10 s (200 k-points) on 4 vCPUs (AMD EPYC).", "Our DFT code, r²SCAN single point with band energies, 2 runs (8 atoms, 4×4×4 k-mesh): 6 s (bands at 18 k-points) and 11 s (bands at 62 k-points) on 4 vCPUs (AMD EPYC).", "Our DFT code, HSE06 single point with band energies (8 atoms, 75 k-points, bands at 2 k-points): 27 s on 16 vCPUs (AMD EPYC 9R45).", "Our DFT code, r²SCAN single point with band energies (8 atoms, 5×5×5 k-mesh, bands at 4 k-points): 28 s on 4 vCPUs (AMD EPYC 7R43).", "Our DFT code, r²SCAN DFPT Γ-point phonons, permittivity and Born charges with their ground state (8 atoms, 128 k-points, 9×9×9 k-mesh for the density and further k-points of its own for the field's response): 85 s on 16 vCPUs (Intel Xeon).", "pydefect, finite-size charge corrections, 9 runs: 1 to 3 s each on 4 vCPUs (AMD EPYC), summing to 19 s.", "Its runs, timed or not, include those on the perfect crystal, and the semilocal search for the defect's structures."]}}